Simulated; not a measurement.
{"formula": "La6SnBi", "space_group": "P4/mmm", "property": "plasma frequency and Fermi velocity", "method": {"name": "r²SCAN", "program": "The DFT code and BoltzTraP2 26.3.1", "known_error": "In our tests on 28 metals, its plasma frequencies missed the measured ones by 13% in the median and were mostly too high, most of all in the magnets Fe and FeSn, at 1.7 and 2.6 times the measured."}, "notes": ["BoltzTraP2 interpolated the bands from 500 irreducible k-points. The sums over the Fermi surface are at 300 K, without spin–orbit coupling. The plasma frequency is Drude's, unscreened. All electrons are taken to have one mean free path λ, which isn't calculated. Correlations that make electrons heavier are left out."], "structure": {"cell": {"a": 5.055, "c": 10.117}, "sites": [["La", "1a", 0, 0, 0], ["La", "1b", 0, 0, 0.5], ["La", "4i", 0, 0.5, 0.246], ["Sn", "1c", 0.5, 0.5, 0], ["Bi", "1d", 0.5, 0.5, 0.5]], "relaxed_in": "r²SCAN", "starting_structure": "a calculated one from the Alexandria database"}, "values": {"plasma_frequency_eV": 4.08, "rms_fermi_velocity_1e5_m_per_s": 4.03, "resistivity_times_mean_free_path_1e-16_ohm_m2": 12.7, "lowest_plasma_frequency_eV": 3.83, "highest_plasma_frequency_eV": 4.19, "resistivity_times_mean_free_path_along_best_axis_1e-16_ohm_m2": 11.9, "resistivity_times_mean_free_path_along_worst_axis_1e-16_ohm_m2": 14.5}, "ground_state": {"method": "r²SCAN", "program": "dft", "energy_above_hull_meV_per_atom": 40, "magnetic_order": "none"}, "notes_on_the_results": {"notes": ["The plasma frequency is 4.19 eV in the ab plane and 3.83 along c, with a root mean square of 4.08. On their own k-mesh, these sums have 1.26 states per eV and atom at the Fermi level.", "The resistivity times λ is 11.9 × 10⁻¹⁶ Ω m² in the ab plane and 14.5 along c, with a harmonic mean of 12.7."]}, "run_times": {"this_property": ["r²SCAN single point with band energies, 2 runs (8 atoms, 192 k-points): 19 s (bands at 40 k-points) and 23 s (bands at 90 k-points) on 4 vCPUs (AMD EPYC).", "r²SCAN single point with band energies, 5 runs (8 atoms, 192 k-points): from 14 s (bands at 216 k-points) to 23 s (bands at 320 k-points) on 16 vCPUs (AMD EPYC), summing to 88 s.", "BoltzTraP2, band interpolation and Boltzmann transport, 4 runs (8 atoms): from 3 s (10 bands, 40 irreducible k-points) to 4 s (11 bands, 500 irreducible k-points) on 4 vCPUs (Intel Xeon), summing to 13 s.", "Together these used 27 vCPU-minutes."]}}